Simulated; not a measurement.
{"formula": "SrRhCuAs2", "space_group": "I-4m2", "property": "orbital make-up of the electronic states", "method": {"name": "r²SCAN, with Löwdin's projections of the states", "program": "our DFT code", "known_error": "In our tests on 61 crystals, our DFT code and VASP agreed within 0.05 eV on a centre and 1 point on a share nine times in ten, but another choice of orbitals often changes a share by 10 to 60% of itself, and typically moves a centre by 0.1 eV, or by 0.3 for an early metal's d and 0.7 for a metal's p."}, "notes": ["Our DFT code projects the states on free atoms' orbitals, made orthogonal by Löwdin's method, and our own script averages over energy, so counts and shares are approximate.", "A shell's centre is the mean energy of the middle 80% of its filled states, over all its element's atoms, and its marks are the means around their 10% and 90% points. Its count includes its share of the bonds, so a formally empty shell has one too.", "Energies are from the Fermi level, and states are counted down to −12 eV, or −17 for As 4s and As 4p. A shell may have gaps between its marks, so its centre is a mean and needn't be a level. Weight in a distant band can pull a mark far out, and the centre too.", "Densities of states are of both spins, and are converged to about 5%, except beside narrow peaks and in dips. Those at the Fermi level are averaged over about 0.1 eV, so beside a steep edge they take in its tail.", "The rest of the states lies in shells that aren't named, such as most elements' outer s, or in no orbital, as between the atoms. Most metals' empty p shells aren't projected on, so their neighbours' counts and shares take in part of that weight.", "The empty d shell of Sr is projected on for the shares, and not for the counts.", "The d shell of Sr is wide enough to take in part of the neighbours' states, so its weight at the Fermi level can be too high."], "values": {"filled_shells": {"Rh 4d": {"electrons_per_atom": 8.4, "centre_eV": -2.69, "lower_mark_eV": -4.9, "upper_mark_eV": -0.6}, "Cu 3d": {"electrons_per_atom": 9.7, "centre_eV": -3.26, "lower_mark_eV": -4.5, "upper_mark_eV": -2.0}, "As 4s": {"electrons_per_atom": 1.7, "centre_eV": -11.58, "lower_mark_eV": -12.4, "upper_mark_eV": -6.3}, "As 4p": {"electrons_per_atom": 4.0, "centre_eV": -3.77, "lower_mark_eV": -5.7, "upper_mark_eV": -0.7}}, "states_at_the_fermi_level_per_eV_per_atom": 0.61, "mean_states_per_eV_per_atom_in_ranges_from_the_fermi_level": {"−1.5 to 0 eV": 0.62, "−0.3 to 0 eV": 0.67, "0 to 0.3 eV": 0.45, "0 to 1.5 eV": 0.39}, "shares_at_the_fermi_level_percent": {"As 4p": 37, "Rh 4d": 33, "Sr 4d": 14, "Cu 3d": 8, "As 4s": 3, "the rest": 5}, "states_at_the_fermi_level_per_eV_per_atom_of_its_element": {"Sr 4d": 0.43, "Rh 4d": 1.01, "Cu 3d": 0.26, "As 4s": 0.041, "As 4p": 0.57}}, "structure": {"cell": {"a": 4.181, "c": 11.149}, "sites": [["Sr", "2a", 0, 0, 0], ["Rh", "2c", 0, 0.5, 0.25], ["Cu", "2d", 0, 0.5, 0.75], ["As", "4e", 0, 0, 0.3645]], "relaxed_in": "r²SCAN", "starting_structure": "a calculated one from the Alexandria database"}, "ground_state": {"method": "r²SCAN", "program": "our DFT code", "energy_above_hull_meV_per_atom": 94, "magnetic_order": "none"}, "notes_on_the_results": {"notes": ["Within 1.5 eV of the Fermi level the density of states, per eV and atom and averaged over about 0.1 eV, is highest (0.76) at −0.85 eV. Within 1.5 eV of the Fermi level it is lowest (0.32) at the upper end of that range."]}, "run_times": {"this_property": ["Our DFT code, r²SCAN single point with density of states, 2 runs (5 atoms, 9×9×9 k-mesh, 17×17×17 k-mesh for the density of states): 66 to 69 s each on 4 vCPUs (AMD EPYC).", "Of these, the runs added for the analysis of the shells (methods run: r²SCAN) used 4.4 vCPU-minutes.", "Of these, the runs added for the analysis of the Fermi level (methods run: r²SCAN) used 4.6 vCPU-minutes.", "A calculation may also rest on runs that weren't added for it."]}}